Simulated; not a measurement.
{"formula": "In2O3", "crystal": "In2O3", "space_group": "Ia-3", "property": "how much a point defect lowers the lattice thermal conductivity", "of": {"defect": "Rh on In's site", "site": "8a (0, 0, 0)", "charge": 0, "unpaired_electrons": 0, "guest's_distance_from_that_site_in_r²SCAN_Å": 0.0, "masses_amu": {"Rh": 102.9, "In": 114.8}, "1e20_per_cm3_as_percent_of_the_atoms": 0.13}, "series": ["Defects on In's site in In2O3, at a charge of 0, as scatterers of heat", "Rh on In's site in In2O3, at each charge, as a scatterer of heat", "Rh on In's site in different crystals, at a charge of 0, as a scatterer of heat"], "method": {"programs": "VASP 6.6.1 for the forces, phono3py 4.13 for three-phonon scattering and the Boltzmann equation, FourPhonon 1.3 for four-phonon scattering, and our own scripts for the sum over the three lowest branches, isotope scattering (by Tamura's formula), relaxations, force constants and T-matrix", "steps": ["The defect's spin and starting structure were taken from a separate search of ours in VASP, among several structures. By that search's energies in r²SCAN, set against HSE06's band edges, this is its stable charge for Fermi levels from 1.67 to 2.61 eV above the valence-band top, in a gap of 2.61 eV.", "It was relaxed in r²SCAN in supercells of 80 and 160 sites, and from r²SCAN's structure in HSE06 and in PBEsol in 80, each at that method's own lattice constants. Its distances and stretching constants are given for the large supercell in r²SCAN, and for the small one in the other two.", "In each of those, force constants were calculated for the guest and its first neighbours, and for any far-moved or spin-bearing atoms and their neighbours, by moves of ±0.02 Å, with symmetry used for equivalent atoms. In r²SCAN's small supercell that was done for the nearest 13 atoms, out to about the second neighbours, and every method takes the outer ones' part from there. HSE06 and PBEsol take the change from the small supercell to the large one from r²SCAN. Further out, to about 9 Å, the change in the force constants comes from the defect's strain and the pure crystal's third-order constants.", "Each phonon's rate of scattering is the T-matrix's, which holds to all orders for one defect in an endless crystal (after Mingo and others, 2010). It's averaged over the defect's orientations, multiplied by the concentration, and added to the phonon's other rates. A rate that is given for a frequency is a weighted mean over the phonons within about 12% of it, each scaled to it as the fourth power (or within about 20% and as the square, for the pure crystal's). So near a sharp resonance it can be far from the rate at that very frequency. Mass and bonds interfere, so their separate parts don't add up to the whole. A resonance here is a frequency at which one scattering channel's phase shift rises through an odd multiple of π/2, where that channel scatters as strongly as it can. It may be sharp or very broad, and is counted only if the shift goes on by at least 0.1π before it falls back. The shifts are found with the crystal's spectrum smoothed over about 0.2% of its highest frequency, so a resonance that needs a sharper feature of that spectrum, such as a flat band's edge, isn't counted. In 200 tests on coarser grids of frequencies and wavevectors, 96% gave the same result within 3%. In the others the lowest resonance moved by up to 60%, or was found on only one grid.", "The pure crystal was relaxed in each method, at 0 K and with no thermal expansion. HSE06's was relaxed in r²SCAN with the hybrid's change in the forces and stress added, as found in a supercell of 80 atoms.", "Its harmonic force constants come from moving each atom by ±0.02 Å, in r²SCAN in a supercell of 160 atoms. HSE06's and PBEsol's are those, plus the method's own difference from r²SCAN in 80 atoms. Each supercell has one k-point, away from Γ, and a cutoff of 420 eV. The dipoles' long-range part has VASP's Born charges in PBEsol, and the electronic permittivity in r²SCAN from our DFT code. It's multiplied by 1.06 in HSE06 and 0.88 in PBEsol, as fitted to their distant force constants.", "Its third- and fourth-order constants were fitted to the forces in small, randomly shaken supercells, in r²SCAN and in PBEsol. HSE06 has no fit of its own. It takes r²SCAN's, with the third order multiplied by 1.03, the ratio of the two methods' cubic forces in one shaken supercell.", "The conductivity is the lattice's alone, with three-phonon, four-phonon and natural isotope scattering, and is a mean over directions unless one is named. Relaxation times were summed over a mesh of 343 wavevectors, except in the three lowest branches, which our own script summed over 6,000 distinct ones that crowd towards Γ. There the three- and four-phonon rates are interpolated, with the three-phonon ones near Γ calculated on meshes two and four times as fine. For longer waves than were calculated, both are taken to fall as the square of the frequency. What the full solution of the Boltzmann equation adds to the relaxation times' result was taken from a mesh of 125 wavevectors, and the tunnelling between branches was added."], "known_error": "This method missed our pass mark against measurements at 300 K. For 11 impurities that give few free carriers, r²SCAN's added thermal resistivity is typically off by a factor of 1.6, either way, where the mark was 1.5. The worst three are off by 2.5 to 3, and the conductivity itself typically by 22%. Of 21 pairs of their samples that differ clearly, 15 are in the right order. A twelfth impurity gave no result. No oxide is in that check. The change in the force constants is cut off beyond the nearest atoms, in every method alike. Against r²SCAN's own forces for a frozen sound wave, on ten dopants, that put the bonds' part of the scattering off by about 10% in the middle of the acoustic band, and by a typical factor of 1.5 (2.7 at worst) at the lowest frequencies tested, either way. Against published calculations of 12 defects, r²SCAN's added resistivity is within 40% for nine. For three shallow dopants it's about two to four times smaller than theirs, which we haven't explained."}, "results": {"r²SCAN": {"mean_conductivity_at_300_K_W_per_m_K": {"pure": 12.9, "1e17 per cm³": 12.9, "1e18 per cm³": 12.9, "1e19 per cm³": 12.8, "1e20 per cm³": 12.4, "1e21 per cm³": 10.3}, "defects_per_cm3_that_lower_it_by": {"a tenth": 3.5e+20, "half": "over 1e21"}, "with_1e20_defects_per_cm3": {"fall_at_300_K_percent": 3.5, "added_thermal_resistivity_at_300_K_m_K_per_kW": 2.8, "conductivity_at_300_K_with_part_of_the_scattering_W_per_m_K": {"the change of mass alone": 12.9, "the change of the bonds alone": 12.5}, "other_conductivities_W_per_m_K": {"at 200 K": {"pure": 22.4, "with_defects": 21.0}, "at 400 K": {"pure": 9.29, "with_defects": 9.07}, "at 600 K": {"pure": 6.12, "with_defects": 6.03}, "with boundaries that limit free paths to 20 nm, at 300 K": {"pure": 3.85, "with_defects": 3.7}, "with boundaries that limit free paths to 100 nm, at 300 K": {"pure": 6.41, "with_defects": 6.14}, "with boundaries that limit free paths to 1000 nm, at 300 K": {"pure": 10.1, "with_defects": 9.75}}, "below_which_half_of_the_heat_is_carried_by_relaxation_times_at_300_K": {"frequency_THz": {"pure": 1.6}, "free_path_nm": {"pure": 140}}, "mean_scattering_rates_of_phonons_at_300_K_per_ns": {"0.5 THz": {"by_the_defects": 0.0088, "by_their_mass_alone": 0.00017, "by_their_bonds_alone": 0.0086, "in_the_pure_crystal": 4.0}, "1 THz": {"by_the_defects": 0.11, "by_their_mass_alone": 0.0027, "by_their_bonds_alone": 0.11, "in_the_pure_crystal": 14}, "1.5 THz": {"by_the_defects": 0.5, "by_their_mass_alone": 0.015, "by_their_bonds_alone": 0.49, "in_the_pure_crystal": 30}, "2 THz": {"by_the_defects": 1.6, "by_their_mass_alone": 0.057, "by_their_bonds_alone": 1.5, "in_the_pure_crystal": 52}, "3 THz": {"by_the_defects": 20, "by_their_mass_alone": 0.89, "by_their_bonds_alone": 19, "in_the_pure_crystal": 110}, "4 THz": {"by_the_defects": 28, "by_their_mass_alone": 1.1, "by_their_bonds_alone": 28, "in_the_pure_crystal": 190}}}, "lowest_resonance": {"frequency_THz": 4.6}, "the_guest's_neighbours": [{"to": "6 O", "distance_Å": 2.08, "stretching_constant_eV_per_Å2": 5.7}], "In's_neighbours_in_the_pure_crystal": [{"to": "6 O", "distance_Å": 2.19, "stretching_constant_eV_per_Å2": 4.3}], "principal_stiffnesses_against_moving_that_atom_alone_eV_per_Å2": {"Rh": [24.1, 29.6, 29.6], "In in the pure crystal": [10.5, 19.1, 19.1]}}, "HSE06": {"mean_conductivity_at_300_K_W_per_m_K": {"pure": 12.3, "1e17 per cm³": 12.3, "1e18 per cm³": 12.3, "1e19 per cm³": 12.3, "1e20 per cm³": 11.9, "1e21 per cm³": 9.95}, "defects_per_cm3_that_lower_it_by": {"a tenth": 4e+20, "half": "over 1e21"}, "with_1e20_defects_per_cm3": {"fall_at_300_K_percent": 3.1, "added_thermal_resistivity_at_300_K_m_K_per_kW": 2.6, "conductivity_at_300_K_with_part_of_the_scattering_W_per_m_K": {"the change of mass alone": 12.3, "the change of the bonds alone": 11.9}, "other_conductivities_W_per_m_K": {"at 200 K": {"pure": 21.1, "with_defects": 20.0}, "at 400 K": {"pure": 8.93, "with_defects": 8.73}, "at 600 K": {"pure": 5.99, "with_defects": 5.91}, "with boundaries that limit free paths to 20 nm, at 300 K": {"pure": 3.85, "with_defects": 3.71}, "with boundaries that limit free paths to 100 nm, at 300 K": {"pure": 6.29, "with_defects": 6.05}, "with boundaries that limit free paths to 1000 nm, at 300 K": {"pure": 9.77, "with_defects": 9.43}}, "below_which_half_of_the_heat_is_carried_by_relaxation_times_at_300_K": {"frequency_THz": {"pure": 1.6}, "free_path_nm": {"pure": 130}}, "mean_scattering_rates_of_phonons_at_300_K_per_ns": {"0.5 THz": {"by_the_defects": 0.0084, "by_their_mass_alone": 0.00016, "by_their_bonds_alone": 0.0083, "in_the_pure_crystal": 4.2}, "1 THz": {"by_the_defects": 0.11, "by_their_mass_alone": 0.0025, "by_their_bonds_alone": 0.11, "in_the_pure_crystal": 14}, "1.5 THz": {"by_the_defects": 0.48, "by_their_mass_alone": 0.014, "by_their_bonds_alone": 0.46, "in_the_pure_crystal": 32}, "2 THz": {"by_the_defects": 1.5, "by_their_mass_alone": 0.053, "by_their_bonds_alone": 1.4, "in_the_pure_crystal": 55}, "3 THz": {"by_the_defects": 18, "by_their_mass_alone": 0.82, "by_their_bonds_alone": 17, "in_the_pure_crystal": 120}, "4 THz": {"by_the_defects": 27, "by_their_mass_alone": 1.2, "by_their_bonds_alone": 26, "in_the_pure_crystal": 210}}}, "lowest_resonance": {"frequency_THz": 4.7}, "the_guest's_neighbours": [{"to": "6 O", "distance_Å": 2.07, "stretching_constant_eV_per_Å2": 5.8}], "In's_neighbours_in_the_pure_crystal": [{"to": "6 O", "distance_Å": 2.18, "stretching_constant_eV_per_Å2": 4.2}], "principal_stiffnesses_against_moving_that_atom_alone_eV_per_Å2": {"Rh": [25.9, 30.8, 30.8], "In in the pure crystal": [10.6, 19.2, 19.2]}}, "PBEsol": {"mean_conductivity_at_300_K_W_per_m_K": {"pure": 12.2, "1e17 per cm³": 12.2, "1e18 per cm³": 12.2, "1e19 per cm³": 12.1, "1e20 per cm³": 11.7, "1e21 per cm³": 9.44}, "defects_per_cm3_that_lower_it_by": {"a tenth": 3e+20, "half": "over 1e21"}, "with_1e20_defects_per_cm3": {"fall_at_300_K_percent": 4.0, "added_thermal_resistivity_at_300_K_m_K_per_kW": 3.4, "conductivity_at_300_K_with_part_of_the_scattering_W_per_m_K": {"the change of mass alone": 12.2, "the change of the bonds alone": 11.7}, "other_conductivities_W_per_m_K": {"at 200 K": {"pure": 21.1, "with_defects": 19.7}, "at 400 K": {"pure": 8.81, "with_defects": 8.56}, "at 600 K": {"pure": 5.85, "with_defects": 5.75}, "with boundaries that limit free paths to 20 nm, at 300 K": {"pure": 3.67, "with_defects": 3.51}, "with boundaries that limit free paths to 100 nm, at 300 K": {"pure": 6.1, "with_defects": 5.8}, "with boundaries that limit free paths to 1000 nm, at 300 K": {"pure": 9.62, "with_defects": 9.19}}, "below_which_half_of_the_heat_is_carried_by_relaxation_times_at_300_K": {"frequency_THz": {"pure": 1.5}, "free_path_nm": {"pure": 130}}, "mean_scattering_rates_of_phonons_at_300_K_per_ns": {"0.5 THz": {"by_the_defects": 0.012, "by_their_mass_alone": 0.00018, "by_their_bonds_alone": 0.012, "in_the_pure_crystal": 4.2}, "1 THz": {"by_the_defects": 0.16, "by_their_mass_alone": 0.003, "by_their_bonds_alone": 0.15, "in_the_pure_crystal": 14}, "1.5 THz": {"by_the_defects": 0.68, "by_their_mass_alone": 0.017, "by_their_bonds_alone": 0.67, "in_the_pure_crystal": 31}, "2 THz": {"by_the_defects": 2.2, "by_their_mass_alone": 0.066, "by_their_bonds_alone": 2.1, "in_the_pure_crystal": 56}, "3 THz": {"by_the_defects": 23, "by_their_mass_alone": 1.2, "by_their_bonds_alone": 22, "in_the_pure_crystal": 120}, "4 THz": {"by_the_defects": 34, "by_their_mass_alone": 1.2, "by_their_bonds_alone": 33, "in_the_pure_crystal": 190}}}, "lowest_resonance": {"frequency_THz": 4.5}, "the_guest's_neighbours": [{"to": "6 O", "distance_Å": 2.06, "stretching_constant_eV_per_Å2": 6.2}], "In's_neighbours_in_the_pure_crystal": [{"to": "6 O", "distance_Å": 2.19, "stretching_constant_eV_per_Å2": 4.2}], "principal_stiffnesses_against_moving_that_atom_alone_eV_per_Å2": {"Rh": [25.2, 31.2, 31.2], "In in the pure crystal": [9.8, 18.2, 18.2]}}}, "agreement": "At 300 K, 1e20 of these defects per cm³ lower the mean conductivity by 3.5% in r²SCAN, 3.1% in HSE06 and 4% in PBEsol. So the methods roughly agree on the added resistivity, whose largest value is 1.31 times the smallest. Beside that of the In that it replaces, the guest's mean stiffness is 71% higher in r²SCAN, 79% higher in HSE06 and 90% higher in PBEsol. In every method the change of the bonds alone scatters more than that of mass. The lowest resonance is at 4.6 THz in r²SCAN, 4.7 THz in HSE06 and 4.5 THz in PBEsol.", "structure": {"host": {"cell_in_Å": {"r²SCAN": {"a": 10.176}, "HSE06": {"a": 10.151}, "PBEsol": {"a": 10.17}}, "sites_in_r²SCAN": [["In", "8a", 0.0, 0.0, 0.0], ["In", "24d", 0.2838, 0.0, 0.25], ["O", "48e", 0.0954, 0.1402, 0.6321]], "starting_structure": "a measured one from the Crystallography Open Database"}, "the_guest's_place_in_r²SCAN_as_fractions_of_the_cell": [0.0, 0.0, 0.0], "nearby_atoms_in_r²SCAN_in_Å_from_the_guest_with_x_along_a_and_y_in_the_plane_of_a_and_b": [["Rh", 0.0, 0.0, 0.0], ["O", 0.91, -1.34, -1.3], ["O", -1.3, 0.91, -1.35], ["O", -1.34, -1.3, 0.91], ["O", -0.91, 1.34, 1.3], ["O", 1.3, -0.91, 1.35], ["O", 1.34, 1.3, -0.91], ["In", 2.18, 0.02, -2.52], ["In", -2.18, -0.02, 2.52], ["In", -2.52, 2.18, 0.02], ["In", 2.52, -2.18, -0.02], ["In", 0.02, -2.52, 2.18], ["In", -0.02, 2.52, -2.18]]}, "notes": {"on all the methods": ["These values are for this defect alone, spread at random, with no clusters or precipitates. The higher concentrations may be far more than the crystal can dissolve.", "Spin–orbit coupling is left out.", "In r²SCAN, the added resistivity at 1e20 per cm³ changes by 2.9% without the finest mesh of wavevectors, by relaxation times, and by 9.1% if the second neighbours' own force constants come from the strain alone.", "The pure crystal's own force constants and scattering rates were calculated once beforehand, in 3,267 core-hours, which the runs below leave out."]}, "run_times": ["r²SCAN relaxation in VASP (80 atoms): 958 s on 16 vCPUs (AMD EPYC).", "r²SCAN force constants in VASP (80 atoms): 2,149 s on 16 vCPUs (Intel Xeon).", "the change in the force constants, and the supercell's stability, 4 runs: 2 to 3 s each on 4 vCPUs (AMD EPYC, Intel Xeon).", "r²SCAN relaxation in VASP (160 atoms): 2,895 s on 32 vCPUs (AMD EPYC).", "r²SCAN force constants in VASP, 2 runs (160 atoms): 2,790 to 3,166 s each on 32 vCPUs (AMD EPYC, Intel Xeon).", "the T-matrix, and the Boltzmann equation in phono3py, 3 runs: 249 to 298 s each on 16 vCPUs (AMD EPYC, Intel Xeon).", "the scattering's phase shifts, for any resonances, 3 runs: 76 to 106 s each on 16 vCPUs (AMD EPYC, Intel Xeon).", "HSE06 relaxation in VASP (80 atoms): 972 s on 32 vCPUs (AMD EPYC).", "HSE06 force constants in VASP, 2 runs (80 atoms): 1,508 to 2,127 s each on 32 vCPUs (AMD EPYC, Intel Xeon).", "PBEsol relaxation in VASP (80 atoms): 325 s on 16 vCPUs (AMD EPYC).", "PBEsol force constants in VASP (80 atoms): 937 s on 16 vCPUs (AMD EPYC)."]}